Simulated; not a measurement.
{"formula": "La2Au5Zn3", "space_group": "Ibam", "property": "orbital make-up of the electronic states", "method": {"name": "r²SCAN, with Löwdin's projections of the states", "program": "our DFT code", "known_error": "In our tests on 61 crystals, our DFT code and VASP agreed within 0.05 eV on a centre and 1 point on a share nine times in ten, but another choice of orbitals often changes a share by 10 to 60% of itself, and typically moves a centre by 0.1 eV, or by 0.3 for an early metal's d and 0.7 for a metal's p."}, "notes": ["Our DFT code projects the states on free atoms' orbitals, made orthogonal by Löwdin's method, and our own script averages over energy, so counts and shares are approximate.", "A shell's centre is the mean energy of the middle 80% of its filled states, over all its element's atoms, and its marks are the means around their 10% and 90% points. Its count includes its share of the bonds, so a formally empty shell has one too.", "In our tests against measurement (in arXiv:1505.05245 and arXiv:2007.11150), r²SCAN put the d states of Zn and Cd 1.6 to 3.2 eV too high.", "Energies are from the Fermi level, and states are counted down to −12 eV, or −17 for La 5d and Zn 3d. A shell may have gaps between its marks, so its centre is a mean and needn't be a level. Weight in a distant band can pull a mark far out, and the centre too.", "Densities of states are of both spins, and are converged to about 5%, except beside narrow peaks and in dips. Those at the Fermi level are averaged over about 0.1 eV, so beside a steep edge they take in its tail.", "The d shell of La is wide enough to take in part of the neighbours' states, so its weight in the filled states and at the Fermi level can be too high.", "The f shell of La is empty in the free atom, so its count is mixed in from other states, and its weight in the filled states and at the Fermi level depends much on the projection.", "These states are calculated without spin–orbit coupling, which would split Au 5d."], "caution": "Some of these results are doubtful; see the notes after them.", "structure": {"cell": {"a": 10.83, "b": 12.527, "c": 6.155}, "sites": [["La", "8j", 0.2238, 0.1353, 0], ["Au", "4a", 0, 0, 0.25], ["Au", "8g", 0, 0.2825, 0.25], ["Au", "8j", 0.1704, 0.4045, 0], ["Zn", "4b", 0.5, 0, 0.25], ["Zn", "8j", 0.1017, 0.8574, 0]], "relaxed_in": "r²SCAN", "starting_structure": "a calculated one from the Alexandria database"}, "values": {"filled_shells": {"La 5d": {"electrons_per_atom": 2.3, "centre_eV": -2.73, "lower_mark_eV": -6.5, "upper_mark_eV": -0.3}, "La 4f": {"electrons_per_atom": 0.2, "centre_eV": -2.16, "lower_mark_eV": -5.6, "upper_mark_eV": -0.2}, "Au 5d": {"electrons_per_atom": 9.7, "centre_eV": -4.85, "lower_mark_eV": -6.4, "upper_mark_eV": -3.6}, "Zn 3d": {"electrons_per_atom": 10.0, "centre_eV": -7.56, "lower_mark_eV": -7.8, "upper_mark_eV": -6.5}}, "states_at_the_fermi_level_per_eV_per_atom": 0.49, "mean_states_per_eV_per_atom_in_ranges_from_the_fermi_level": {"−1.5 to 0 eV": 0.37, "−0.3 to 0 eV": 0.48, "0 to 0.3 eV": 0.54, "0 to 1.5 eV": 0.61}, "shares_at_the_fermi_level_percent": {"La 5d": 41, "Au 5d": 6, "La 4f": 5, "the rest": 47}, "states_at_the_fermi_level_per_eV_per_atom_of_its_element": {"La 5d": 0.99, "La 4f": 0.12, "Au 5d": 0.063, "Zn 3d": 0.008}}, "ground_state": {"method": "r²SCAN", "program": "our DFT code", "energy_above_hull_meV_per_atom": 33, "magnetic_order": "none"}, "notes_on_the_results": {"notes": ["Within 1.5 eV of the Fermi level the density of states, per eV and atom and averaged over about 0.1 eV, is highest (0.78) at the upper end of that range. Within 1.5 eV of the Fermi level it is lowest (0.21) at −1.40 eV.", "The rest of the states lies in shells that aren't named, such as most elements' outer s, or in no orbital, as between the atoms. At the Fermi level it is so large that the named shells are a poor description. Most metals' empty p shells aren't projected on, so their neighbours' counts and shares take in part of that weight."]}, "run_times": {"this_property": ["Our DFT code, r²SCAN single point with density of states (20 atoms, 7×7×7 k-mesh, 12×12×12 k-mesh for the density of states): 2.0 min on 16 vCPUs (AMD EPYC)."]}}